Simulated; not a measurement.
{"formula": "Sr2Mg3Si4", "space_group": "C2/m", "property": "relaxed structure and formation energy", "method": {"name": "r²SCAN", "program": "dft", "known_error": "On alloys and other crystals with few anions or none in our tests, it missed measured formation enthalpies by 0.05 eV per atom and volumes by 1.5% on average. Its competing phases and elements may have used one too. Put on one zero, their energies agreed within 0.13 meV per atom in nine of ten, but about one magnetic run in fifty ended in another state."}, "notes": ["A learned potential took the relaxation's first steps, and DFT finished it. No distortion of lower symmetry was looked for, except any that an order of spins or orbitals brings, so the crystal may be unstable against one.", "The hull is built from a list of measured and predicted phases of these elements, in the same method. Most of those were relaxed by a learned potential and then loosely by DFT, which in a few left the potential's cell as it was.", "The states at the Fermi level are averaged over about 0.1 eV.", "A label such as Sr1 counts that element's sites, in the structure's order.", "The formation energy is relative to fcc Sr (ferromagnetic in r²SCAN, unlike the real metal; the moments lower that metal by about 8 meV per Sr atom), hcp Mg and diamond Si.", "Our list of phases has no other structure of this formula, so none was compared."], "structure": {"cell": {"a": 12.032, "b": 4.494, "c": 15.184, "beta": 94.77}, "sites": [["Sr", "4i", 0.0548, 0, 0.3651], ["Sr", "4i", 0.1509, 0, 0.0907], ["Mg", "4i", 0.1135, 0, 0.8475], ["Mg", "4i", 0.2219, 0, 0.569], ["Mg", "4i", 0.3318, 0, 0.2953], ["Si", "4i", 0.289, 0, 0.7481], ["Si", "4i", 0.4016, 0, 0.4714], ["Si", "4i", 0.4331, 0, 0.0543], ["Si", "4i", 0.4845, 0, 0.7943]], "relaxed_in": "r²SCAN", "before_relaxation": {"source": "a guess, made by putting other elements into another crystal's structure, and relaxing or resizing it with learned potentials", "space_group": "C2/m", "cell": {"a": 12.011, "b": 4.48, "c": 15.148, "beta": 94.68}, "sites": [["Sr", "4i", 0.0535, 0, 0.3651], ["Sr", "4i", 0.1508, 0, 0.0913], ["Mg", "4i", 0.1128, 0, 0.848], ["Mg", "4i", 0.2231, 0, 0.5692], ["Mg", "4i", 0.3309, 0, 0.2955], ["Si", "4i", 0.2897, 0, 0.7489], ["Si", "4i", 0.4015, 0, 0.4704], ["Si", "4i", 0.4316, 0, 0.0537], ["Si", "4i", 0.4862, 0, 0.7951]]}}, "values": {"formation_energy_eV_per_atom": -0.393, "energy_above_hull_meV_per_atom": 2, "cohesive_energy_eV_per_atom": 3.44, "band_gap_eV": 0.0, "states_at_fermi_level_per_eV_per_atom": 0.28, "unenhanced_sommerfeld_coefficient_mJ_per_K2_per_mol_of_atoms": 0.65, "density_g_per_cm3": 2.93, "volume_Å3_per_atom": 22.72, "magnetic_order": "none", "dimensions_of_bonding": 3, "is_polar": false, "nearest_neighbours_Å": {"Si–Si": 2.4, "Mg–Si": 2.69, "Sr–Si": 3.25}, "neighbours": {"Sr1": "8 Si at 3.31 to 3.47 Å and 8 Mg at 3.55 to 3.67 Å", "Sr2": "9 Si at 3.25 to 3.49 Å and 5 Mg (1 at 3.39, 1 at 3.64 and 3 at 3.68 Å)", "Mg1": "5 Si (1 at 2.70, 2 at 2.78 and 2 at 2.81 Å), 2 Mg at 3.23 Å and 5 Sr (1 at 3.39, 1 at 3.67 and 3 at 3.68 Å)", "Mg2 and Mg3": "4 Si at 2.69 to 2.77 Å, 4 Mg at 3.15 to 3.23 Å and 4 Sr at 3.55 to 3.64 Å", "Si1 and Si2": "1 Si at 2.40 to 2.45 Å, 4 Mg at 2.70 to 2.77 Å and 4 Sr at 3.36 to 3.47 Å", "Si3": "2 Si at 2.40 and 2.43 Å (114° apart), 2 Mg at 2.78 Å and 5 Sr (2 at 3.25, 2 at 3.46 and 1 at 3.49 Å)", "Si4": "2 Si at 2.40 and 2.43 Å (126° apart), 3 Mg (1 at 2.69 and 2 at 2.81 Å) and 4 Sr (2 at 3.31 and 2 at 3.35 Å)"}, "lowest_mixture_of_other_formulas": [{"formula": "SrMg2Si2", "space_group": "I4/mmm", "share_of_atoms": 0.556, "formation_energy_eV_per_atom": -0.382, "structure_is_by_analogy": true}, {"formula": "SrMgSi2", "space_group": "Pnma", "share_of_atoms": 0.444, "formation_energy_eV_per_atom": -0.41, "structure_is_from": "the Materials Project"}], "energy_above_that_mixture_meV_per_atom": 2}, "notes_on_the_results": {"notes": ["The relaxed crystal is itself among the listed phases, one built by analogy with a form of Ba₂Mg₃Si₄.", "No moments survive from a start with parallel spins.", "It has no gap, as the valence and conduction bands overlap, by at least 0.46 eV."]}, "run_times": {"relaxation_and_ground_state": ["The learned potential PET-MAD, first guess at the structure, which DFT may not use (18 atoms): 13 s on 4 vCPUs (Intel Xeon).", "r²SCAN single point (18 atoms, 24 k-points, spin-polarised): 26 s on 4 vCPUs (AMD EPYC).", "r²SCAN single point, 3 runs (18 atoms): from 8 s (96 k-points, light settings) to 13 s (96 k-points, spin-polarised, light settings) on 16 vCPUs (AMD EPYC), summing to 34 s.", "r²SCAN relaxation (18 atoms, 96 k-points, 5 steps): 16 s on 16 vCPUs (AMD EPYC).", "r²SCAN single point with band energies, 3 runs (18 atoms, 120 k-points): from 13 s (bands at 32 k-points) to 28 s (bands at 201 k-points) on 16 vCPUs (AMD EPYC), summing to 56 s.", "Together these used 31 vCPU-minutes."]}}